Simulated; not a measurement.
{"formula": "K3La(PO4)2", "space_group": "P2_1/m", "property": "spin–orbit splittings at the band edges", "method": {"name": "r²SCAN with spin–orbit coupling", "program": "dft", "known_error": "In our tests on 11 semiconductors with no atom heavier than tellurium, r²SCAN's split-off energies were typically 5% under the measured ones (in Carrier and Wei, arXiv:cond-mat/0403409), while its gaps are usually too narrow, and its spin splittings have had only one test against measurement (Sakano et al., arXiv:1205.3005)."}, "notes": ["The bands, and so the gap, were made self-consistent with spin–orbit coupling, with no atom moved.", "The crystal has an inversion, which with time reversal keeps every level twofold, so no band's spins are split.", "Coordinates of k are in the reciprocal axes of the conventional cell.", "The remaining notes are on the crystal's structure and ground state.", "The gap in r²SCAN is typically 20 to 30% too narrow, by our tests."], "structure": {"cell": {"a": 7.483, "b": 5.66, "c": 9.66, "beta": 90.86}, "sites": [["K", "2e", 0.0095, 0.25, 0.1898], ["K", "2e", 0.3003, 0.25, 0.9165], ["K", "2e", 0.8614, 0.25, 0.5956], ["La", "2e", 0.5081, 0.25, 0.2931], ["P", "2e", 0.2971, 0.25, 0.5749], ["P", "2e", 0.7394, 0.25, 0.9153], ["O", "2e", 0.2149, 0.25, 0.4268], ["O", "2e", 0.5027, 0.25, 0.5609], ["O", "2e", 0.6827, 0.25, 0.0689], ["O", "2e", 0.9419, 0.25, 0.9013], ["O", "4f", 0.2376, 0.0268, 0.6536], ["O", "4f", 0.3403, 0.5275, 0.1566]], "relaxed_in": "r²SCAN", "starting_structure": "a calculated one from the Materials Project"}, "values": {"r²SCAN_gap_without_the_coupling_eV": 5.29, "r²SCAN_gap_with_the_coupling_eV": 5.23, "valence_top_at": "near k = (0, 0.46, 0.46)", "conduction_bottom_at": "zone-boundary point k = (0.5, 0, 0)", "valence_spin_splitting_meV": 0, "valence_spin_splitting_coefficient_α_eV_Å": 0, "conduction_spin_splitting_meV": 0, "conduction_spin_splitting_coefficient_α_eV_Å": 0}, "ground_state": {"method": "r²SCAN", "program": "dft", "energy_above_hull_meV_per_atom": 0, "magnetic_order": "none"}, "notes_on_the_results": {"notes": ["Without the coupling, neither edge is a threefold level that lies clear of the other bands, so no split-off energy is given."]}, "run_times": {"this_property": ["r²SCAN+SOC single point with band energies (28 atoms, 24 k-points, with a search for the band edges over many further k-points): 27 s on 16 vCPUs (AMD EPYC)."]}}